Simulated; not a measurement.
{"material": "amorphous La₄₁Si₄₀Zr₁₉ oxide", "nominal_atomic_percent": {"La": 14.67, "O": 64.22, "Si": 14.31, "Zr": 6.8}, "how_its_cells_were_made": "The learned potential PET-MAD-S 1.6 cooled 6 melts of about 100 atoms (starting temperature 3800 to 4400 K) at 84 to 97 K/ps, with its pressure corrected to DFT's, to 45% of their starting temperature, and then to 300 K in a few ps. VASP, in r²SCAN+rVV10 without spin, then relaxed each glass's atoms and volume at 0 K. Springs kept the hot anions from pairing. So fast a quench leaves more disorder than a real glass has, and the composition may really crystallise or unmix.", "cell": "Number 1 of 6. One cell's values scatter about the glass's.", "atoms_in_the_cell": {"La": 14, "O": 63, "Si": 14, "Zr": 7}, "structure": {"method": "A learned potential's quench, last relaxed in r²SCAN+rVV10 by our DFT code.", "cubic_cell_side_angstrom": 11.062, "positions_angstrom": {"La": [[7.15, 10.21, 6.23], [5.11, 0.85, 1.63], [9.0, 1.88, 2.46], [4.01, 9.17, 3.84], [7.33, 2.06, 9.27], [0.89, 5.94, 3.98], [3.5, 10.55, 7.52], [5.59, 8.29, 0.7], [10.25, 5.04, 10.58], [10.38, 9.14, 0.42], [1.94, 2.72, 5.33], [4.41, 5.88, 6.28], [3.61, 3.19, 9.37], [10.55, 9.92, 4.46]], "O": [[9.78, 5.46, 5.78], [1.95, 3.86, 10.8], [0.77, 0.96, 3.84], [1.24, 9.98, 2.23], [5.39, 2.29, 10.85], [10.75, 2.46, 9.37], [6.3, 9.92, 2.63], [8.8, 0.82, 7.76], [10.86, 2.72, 0.93], [2.76, 8.05, 7.44], [0.26, 0.27, 10.91], [10.24, 7.69, 3.51], [7.22, 9.02, 8.6], [3.86, 9.98, 1.07], [8.16, 4.08, 0.05], [8.1, 9.18, 4.38], [8.08, 8.07, 1.96], [8.22, 3.46, 4.32], [1.9, 2.47, 7.78], [4.59, 5.06, 0.83], [6.34, 6.2, 7.76], [8.99, 7.39, 7.6], [6.06, 4.57, 3.0], [9.77, 5.06, 8.4], [6.46, 10.35, 10.79], [10.7, 2.48, 6.6], [6.85, 5.56, 5.29], [2.24, 5.49, 2.02], [3.87, 3.03, 2.33], [7.91, 3.55, 7.41], [9.05, 7.6, 10.27], [1.53, 9.01, 10.19], [8.93, 0.83, 4.68], [5.31, 2.56, 4.43], [2.17, 1.25, 1.45], [1.54, 4.99, 6.21], [9.69, 9.66, 9.08], [2.78, 7.34, 4.91], [0.87, 3.72, 3.41], [5.93, 4.22, 9.54], [4.62, 9.02, 9.35], [0.47, 7.65, 6.06], [1.98, 9.76, 5.56], [5.04, 9.42, 5.86], [4.38, 7.15, 2.51], [5.81, 0.1, 8.32], [9.05, 10.42, 2.24], [3.13, 0.7, 9.66], [3.32, 0.28, 3.49], [6.9, 2.34, 1.91], [3.68, 4.59, 4.44], [4.05, 5.88, 8.83], [0.35, 0.33, 7.96], [6.28, 6.65, 10.39], [3.28, 7.18, 0.23], [8.4, 5.68, 3.01], [10.25, 6.54, 1.32], [9.69, 9.84, 6.54], [3.92, 1.29, 6.21], [8.93, 1.31, 10.91], [6.65, 1.56, 6.3], [1.01, 6.35, 9.09], [4.8, 3.58, 6.91]], "Si": [[5.68, 5.8, 9.2], [5.99, 9.91, 9.32], [9.93, 10.7, 7.84], [7.84, 9.48, 2.84], [3.6, 6.16, 1.46], [7.41, 4.83, 3.97], [9.22, 6.97, 2.49], [1.97, 8.22, 6.02], [10.49, 1.64, 10.79], [4.69, 3.75, 3.52], [1.85, 0.33, 2.81], [8.69, 8.3, 8.88], [0.39, 1.99, 7.97], [5.21, 2.26, 6.04]], "Zr": [[6.3, 3.93, 0.69], [2.32, 10.67, 11.04], [0.1, 5.95, 7.23], [2.61, 7.42, 9.44], [8.19, 5.51, 7.03], [1.85, 3.37, 1.62], [8.69, 2.3, 6.0]]}}, "density": {"method": "The volume that VASP's r²SCAN+rVV10 gave after the learned potential's quench.", "known_error": "It was 4% from the measured density (root mean square) in 45 oxide glasses and dense films.", "g_per_cm3": 4.89}, "thermal_conductivity": {"method": "Calculated by the harmonic theory of Allen and Feldman, in r²SCAN+rVV10 without spin, by our plane-wave PAW DFT code. That relaxed the cell's atoms again at its volume, to 0.003 eV/Å, and found its force constants by perturbation theory, at 500 eV and Γ. They were interpolated to 4×4×4 wavevectors, with the long-ranged forces of the Born charges. A mode's diffusivity sums its couplings to the others by the heat flux, and we gave that sum's delta function a Gaussian's standard deviation of 1.1 meV, which is four spacings of the lower half of the modes. The modes have Bose–Einstein statistics, and the structure is frozen at every temperature. Anharmonicity, the long free paths of sound waves, any electrons' heat and a film's interfaces are left out.", "known_error": "It usually reads low, and it failed its check on films. For about 55 bulk oxide glasses at room temperature, it gave a median 0.8 of the measured value, and 0.65 to 1.1 for eight in ten. About a quarter of those were measured as diffusivities, which we multiplied by our own heat capacities. For 19 oxide and nitride films the median was 0.8 too, but that range was 0.5 to 1.6, and it predicted the changes between one laboratory's films no better than assuming none. In–Zn and In–Ga–Zn oxides read 0.45 to 0.75, and no oxide of Hf or Zr could be checked. Other temperatures are nearly unchecked, and the cold values can be much lower still, as Si₃N₄'s was at 100 K.", "cautions": ["Some of these results are doubtful; see the notes after them."], "at_300_k_w_per_m_k": 0.667, "along_x_y_and_z_at_300_k_w_per_m_k": [0.646, 0.652, 0.704], "by_temperature_w_per_m_k": {"100 K": 0.363, "150 K": 0.484, "200 K": 0.567, "250 K": 0.625, "300 K": 0.667, "400 K": 0.722, "500 K": 0.755, "600 K": 0.775}, "notes_on_the_results": {"cautions": ["In this cell, some interpolated modes away from Γ are imaginary, and are left out."]}}, "dielectric_response": {"method": "Perturbation theory in r²SCAN+rVV10 by our DFT code, on a shifted 2×2×2 mesh, with the ions' part from the harmonic modes at Γ. One soft mode can dominate that part in a cell.", "known_error": "These weren't themselves checked against measurements. In 356 oxide cells both constants were a median 2% above those of a method in VASP, whose static constant erred by about 25% against measured oxides. That one was 1.6 to 1.8 times too high for five of nine films with much La or Zr, and only 0.4 to 0.6 of the four highest measured constants, those of Nb₂O₅, SrTa₂O₆, LaLuO₃ and a bismuth borate.", "electronic_dielectric_constant": 3.59, "static_dielectric_constant": 21.6, "mean_born_charges_e": {"La": 4.13, "O": -2.18, "Si": 3.27, "Zr": 4.82}}, "run_times": ["r²SCAN+rVV10 relaxation, perturbation theory with a field and Allen–Feldman sums in our DFT code (98 atoms): 509 s on 16 vCPUs (AMD EPYC)."]}